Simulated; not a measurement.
{"formula": "Ca2Fe2CP2", "space_group": "C2/m", "property": "magnetic moments under pressure", "method": {"name": "r²SCAN, from cells of slightly less and more volume with the shape and atoms relaxed, at 0 K", "program": "dft", "known_error": "In our tests of r²SCAN on three strongly magnetic metals, the net moment's fall with pressure was within 12% of the measured one in two of them, but three times too small in YFe₂, and in 29 crystals whose d ln m/d ln V was 1 or more, another meta-GGA found no magnetic order in half, and typically differed by a factor of two in the rest."}, "notes": ["The remaining notes are on the crystal's structure and ground state.", "r²SCAN puts the magnetic metals Cr, Fe and Co too low in energy beside many of their compounds, so one that has been made can seem unstable, most of all where that element is among its competing phases.", "r²SCAN can give a metal moments that are too large, or that the real one lacks, and can choose the wrong order."], "caution": "The crystal's structure or ground state is in some doubt; see the notes after the results.", "structure": {"cell": {"a": 10.726, "b": 3.792, "c": 6.737, "beta": 124.77}, "sites": [["Ca", "4i", 0.4411, 0, 0.6937], ["Fe", "4i", 0.1868, 0, 0.0703], ["C", "2a", 0, 0, 0], ["P", "4i", 0.1884, 0, 0.7387]], "relaxed_in": "r²SCAN", "starting_structure": "a calculated one from the Alexandria database"}, "values": {"log_moment_slope_with_log_volume": 2.84, "hydrostatic_bulk_modulus_GPa": 70.3}, "ground_state": {"method": "r²SCAN", "program": "dft", "energy_above_hull_meV_per_atom": 83, "magnetic_order": "antiferromagnetic"}, "notes_on_the_results": {"notes": ["With 2% less and more volume (steps of 0.02 in ln V), and the shape and atoms relaxed, in the same magnetic order, the pressure changes by +1.46 and −1.35 GPa, which is a bulk modulus of 70.3 GPa. Each 1% of volume changes a by 0.32%, b by 0.20% and c by 0.35%, and the angles too.", "The integral of the spin density's size, which is 0.60 μB per atom, changes by −5.99% when squeezed and by +5.37% when stretched, so d ln m/d ln V is 2.84.", "The remaining notes are on the crystal's structure and ground state.", "In its magnetic order, a distortion shifts atoms by up to 0.01 Å, which is averaged out in the structure that is given."]}, "run_times": {"this_property": ["r²SCAN relaxation in a fixed cell, 7 runs (28 atoms, 224 k-points, spin-polarised): from 45 s (1 step) to 3.8 min (4 steps) on 16 vCPUs, summing to 17 min."]}}